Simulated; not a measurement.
{"material": "amorphous Al₀.₈Ti₀.₂O₁.₆ on GaN", "family": "amorphous insulators on GaN and silicon carbide", "design": {"channel": "GaN", "host": "Al", "guest": "Ti", "share": 0.2, "nitrogen": 0}, "what": "one periodic stack of amorphous Al₀.₈Ti₀.₂O₁.₆ and GaN(0001), with two interfaces", "formula": "Al40Ga120Ti10H18N120O89", "method": "Quenched from the melt with the learned potential PET-MAD, and partly relaxed in r²SCAN with the channel's inner planes held. The barriers use this stack's line-up, HSE06 edges for the channel, and dielectric-dependent PBE0 edges for the vibrating glass. The channel is two mirrored halves, whose backs are capped with hydrogen and face each other across a gap.", "check_against_measurements": {"summary": "Barriers for holes were compared with 18 photoemission values from three groups, mostly of simple oxides on GaN. A change of insulator within one group's values was 0.63 eV off, against 1.03 eV for predicting no change, but among the metal oxides alone it was hardly better than predicting no change. Barriers for electrons failed the same check (1.6 eV off, no better than no change), and oxynitrides, the interface's own dipole and the other properties are unchecked.", "properties": {"barrier for holes": {"bar": "missed, with an error in a change of 0.63 eV, where 0.5 was allowed and predicting no change gives 1.03", "least_change_taken_as_resolved": "0.65 eV"}}, "failed": {"barrier for electrons": "an error in a change of 1.63 eV, against a bar of 0.50 and 1.60 for predicting no change"}}, "known_limit": "Against 12 measured cases on GaN and SiC, ten of this method's conduction edges were within about 0.8 eV, as often high as low. MgO's was about 3 eV too low, and that of an oxide of Al and Ti 1.5 eV too high. So a change in the barrier for electrons between insulators was no better than predicting none.", "caveats": ["By our own rule, a cell is partly crystallised if its cations' strongest Bragg peak is over half a perfect crystal's. Glassy ones have 0.15 to 0.4 of it, and some lie between.", "The hybrid's gaps of these glasses can miss those of real films by about 2 eV either way. Silica's is 9.9 eV against a measured 8.9 (Afanas'ev and Stesmans, 2000), and MgO's barriers on GaN are 2.3 eV for holes and 0.1 for electrons, against a measured 1.2 and 2.8 (Supardan and colleagues, 2019)."], "why_null": "On GaN, this method put the conduction edge about 3 eV too low for MgO, and 1.5 eV too high for an oxide of Al and Ti, so it gives no barrier for electrons for insulators like those.", "against_photoemission": "This very pair wasn't compared. In the check's Al₀.₆₄Ti₀.₃₆O₁.₆₈ on GaN, the insulator's conduction edge over the channel's valence edge is 1.55 eV above one group's measured value, and the barrier for holes is 0.66 eV above one group's measured value. This design may miss by another amount.", "quench_ps": 13.8, "partly_crystallised": false, "strongest_bragg_peak_of_the_cations": 0.405, "barriers_ev": {"electrons": null, "holes": 0.765}, "r2scan_gap_at_one_k_point_ev": 0.897, "largest_force_left_ev_angstrom": 0.127, "structure_from_learned_potential": {"lattice_angstrom": [[9.567, 5.524, 0.0], [-9.567, 5.524, 0.0], [0.0, 0.0, 46.454]], "sites_fractional": [["Ga", 0.0023, 0.4959, 0.603], ["Ga", 0.1762, 0.8376, 0.599], ["Ga", 0.0028, 0.9935, 0.6028], ["Ga", 0.1633, 0.3271, 0.6033], ["Ga", 0.3357, 0.6735, 0.605], ["Ga", 0.3327, 0.165, 0.6009], ["Ga", 0.5036, 0.4984, 0.6081], ["Ga", 0.6687, 0.8423, 0.6072], ["Ga", 0.5021, 0.0028, 0.6011], ["Ga", 0.6673, 0.3315, 0.6025], ["Ga", 0.8393, 0.667, 0.6057], ["Ga", 0.8386, 0.1686, 0.6038], ["N", 0.1674, 0.664, 0.5893], ["N", 0.3397, 0.0058, 0.5869], ["N", 0.1657, 0.1638, 0.5888], ["N", 0.3355, 0.5006, 0.5942], ["N", 0.5013, 0.8336, 0.5899], ["N", 0.5019, 0.3364, 0.5902], ["N", 0.669, 0.6698, 0.5944], ["N", 0.8382, 0.0006, 0.5912], ["N", 0.6719, 0.1674, 0.5893], ["N", 0.8352, 0.4991, 0.5912], ["N", 0.0014, 0.8285, 0.5889], ["N", 0.0022, 0.3317, 0.5887], ["Ga", 0.1668, 0.6655, 0.5475], ["Ga", 0.3346, 0.0012, 0.546], ["Ga", 0.166, 0.1661, 0.5473], ["Ga", 0.3341, 0.5003, 0.5493], ["Ga", 0.5003, 0.8329, 0.5481], ["Ga", 0.5004, 0.3345, 0.548], ["Ga", 0.6669, 0.6674, 0.5498], ["Ga", 0.8335, 0.9999, 0.5486], ["Ga", 0.6677, 0.1668, 0.5475], ["Ga", 0.8338, 0.5004, 0.5483], ["Ga", 0.9993, 0.8325, 0.5473], ["Ga", 0.9999, 0.3327, 0.5474], ["N", 0.0, 0.5, 0.5343], ["N", 0.1667, 0.8333, 0.5343], ["N", 0.0, 0.0, 0.5343], ["N", 0.1667, 0.3333, 0.5343], ["N", 0.3333, 0.6667, 0.5343], ["N", 0.3333, 0.1667, 0.5343], ["N", 0.5, 0.5, 0.5343], ["N", 0.6667, 0.8333, 0.5343], ["N", 0.5, 0.0, 0.5343], ["N", 0.6667, 0.3333, 0.5343], ["N", 0.8333, 0.6667, 0.5343], ["N", 0.8333, 0.1667, 0.5343], ["Ga", 0.0, 0.5, 0.4922], ["Ga", 0.1667, 0.8333, 0.4922], ["Ga", 0.0, 0.0, 0.4922], ["Ga", 0.1667, 0.3333, 0.4922], ["Ga", 0.3333, 0.6667, 0.4922], ["Ga", 0.3333, 0.1667, 0.4922], ["Ga", 0.5, 0.5, 0.4922], ["Ga", 0.6667, 0.8333, 0.4922], ["Ga", 0.5, 0.0, 0.4922], ["Ga", 0.6667, 0.3333, 0.4922], ["Ga", 0.8333, 0.6667, 0.4922], ["Ga", 0.8333, 0.1667, 0.4922], ["N", 0.1667, 0.6667, 0.4784], ["N", 0.3333, 1.0, 0.4784], ["N", 0.1667, 0.1667, 0.4784], ["N", 0.3333, 0.5, 0.4784], ["N", 0.5, 0.8333, 0.4784], ["N", 0.5, 0.3333, 0.4784], ["N", 0.6667, 0.6667, 0.4784], ["N", 0.8333, 1.0, 0.4784], ["N", 0.6667, 0.1667, 0.4784], ["N", 0.8333, 0.5, 0.4784], ["N", 0.0, 0.8333, 0.4784], ["N", 1.0, 0.3333, 0.4784], ["Ga", 0.1667, 0.6667, 0.4363], ["Ga", 0.3333, 1.0, 0.4363], ["Ga", 0.1667, 0.1667, 0.4363], ["Ga", 0.3333, 0.5, 0.4363], ["Ga", 0.5, 0.8333, 0.4363], ["Ga", 0.5, 0.3333, 0.4363], ["Ga", 0.6667, 0.6667, 0.4363], ["Ga", 0.8333, 1.0, 0.4363], ["Ga", 0.6667, 0.1667, 0.4363], ["Ga", 0.8333, 0.5, 0.4363], ["Ga", 0.0, 0.8333, 0.4363], ["Ga", 1.0, 0.3333, 0.4363], ["N", 0.0, 0.5, 0.4225], ["N", 0.1667, 0.8333, 0.4225], ["N", 0.0, 0.0, 0.4225], ["N", 0.1667, 0.3333, 0.4225], ["N", 0.3333, 0.6667, 0.4225], ["N", 0.3333, 0.1667, 0.4225], ["N", 0.5, 0.5, 0.4225], ["N", 0.6667, 0.8333, 0.4225], ["N", 0.5, 0.0, 0.4225], ["N", 0.6667, 0.3333, 0.4225], ["N", 0.8333, 0.6667, 0.4225], ["N", 0.8333, 0.1667, 0.4225], ["Ga", 0.0, 0.5, 0.3804], ["Ga", 0.1667, 0.8333, 0.3804], ["Ga", 0.0, 0.0, 0.3804], ["Ga", 0.1667, 0.3333, 0.3804], ["Ga", 0.3333, 0.6667, 0.3804], ["Ga", 0.3333, 0.1667, 0.3804], ["Ga", 0.5, 0.5, 0.3804], ["Ga", 0.6667, 0.8333, 0.3804], ["Ga", 0.5, 0.0, 0.3804], ["Ga", 0.6667, 0.3333, 0.3804], ["Ga", 0.8333, 0.6667, 0.3804], ["Ga", 0.8333, 0.1667, 0.3804], ["N", 0.1667, 0.6667, 0.3666], ["N", 0.3333, 1.0, 0.3666], ["N", 0.1667, 0.1667, 0.3666], ["N", 0.3333, 0.5, 0.3666], ["N", 0.5, 0.8333, 0.3666], ["N", 0.5, 0.3333, 0.3666], ["N", 0.6667, 0.6667, 0.3666], ["N", 0.8333, 1.0, 0.3666], ["N", 0.6667, 0.1667, 0.3666], ["N", 0.8333, 0.5, 0.3666], ["N", 0.0, 0.8333, 0.3666], ["N", 1.0, 0.3333, 0.3666], ["H", 0.3333, 1.0, 0.3446], ["H", 0.1667, 0.1667, 0.3446], ["H", 0.3333, 0.5, 0.3446], ["H", 0.5, 0.8333, 0.3446], ["H", 0.6667, 0.6667, 0.3446], ["H", 0.6667, 0.1667, 0.3446], ["H", 0.8333, 0.5, 0.3446], ["H", 0.0, 0.8333, 0.3446], ["H", 1.0, 0.3333, 0.3446], ["Ga", 0.9933, 0.4963, 0.0], ["Ga", 0.1679, 0.8303, 0.9983], ["Ga", 0.0062, 0.001, 0.9987], ["Ga", 0.1664, 0.3326, 0.0047], ["Ga", 0.3365, 0.6671, 0.9983], ["Ga", 0.3335, 0.1634, 0.9979], ["Ga", 0.4973, 0.4948, 0.0004], ["Ga", 0.6668, 0.8291, 0.9982], ["Ga", 0.5077, 0.0007, 0.9972], ["Ga", 0.6624, 0.3317, 0.0038], ["Ga", 0.8323, 0.6706, 0.0028], ["Ga", 0.8336, 0.1673, 0.9993], ["N", 0.1654, 0.6615, 0.0119], ["N", 0.3371, 0.9942, 0.0118], ["N", 0.1668, 0.1647, 0.0146], ["N", 0.3341, 0.5025, 0.0141], ["N", 0.5017, 0.8327, 0.0128], ["N", 0.493, 0.3287, 0.015], ["N", 0.6632, 0.6644, 0.0148], ["N", 0.8354, 0.9988, 0.0114], ["N", 0.6674, 0.1633, 0.0143], ["N", 0.8345, 0.5036, 0.0146], ["N", 0.0055, 0.8351, 0.014], ["N", 0.9957, 0.3334, 0.0145], ["Ga", 0.1671, 0.6664, 0.055], ["Ga", 0.3345, 0.9994, 0.0546], ["Ga", 0.167, 0.1651, 0.0561], ["Ga", 0.3347, 0.5017, 0.0561], ["Ga", 0.5004, 0.8338, 0.0549], ["Ga", 0.4978, 0.3325, 0.0563], ["Ga", 0.6656, 0.6666, 0.0562], ["Ga", 0.8337, 0.9995, 0.0547], ["Ga", 0.6662, 0.1647, 0.056], ["Ga", 0.8341, 0.5009, 0.0565], ["Ga", 0.0017, 0.8344, 0.0559], ["Ga", 0.9984, 0.3332, 0.0564], ["N", 0.0, 0.5, 0.0697], ["N", 0.1667, 0.8333, 0.0697], ["N", 0.0, 0.0, 0.0697], ["N", 0.1667, 0.3333, 0.0697], ["N", 0.3333, 0.6667, 0.0697], ["N", 0.3333, 0.1667, 0.0697], ["N", 0.5, 0.5, 0.0697], ["N", 0.6667, 0.8333, 0.0697], ["N", 0.5, 0.0, 0.0697], ["N", 0.6667, 0.3333, 0.0697], ["N", 0.8333, 0.6667, 0.0697], ["N", 0.8333, 0.1667, 0.0697], ["Ga", 0.0, 0.5, 0.1118], ["Ga", 0.1667, 0.8333, 0.1118], ["Ga", 0.0, 0.0, 0.1118], ["Ga", 0.1667, 0.3333, 0.1118], ["Ga", 0.3333, 0.6667, 0.1118], ["Ga", 0.3333, 0.1667, 0.1118], ["Ga", 0.5, 0.5, 0.1118], ["Ga", 0.6667, 0.8333, 0.1118], ["Ga", 0.5, 0.0, 0.1118], ["Ga", 0.6667, 0.3333, 0.1118], ["Ga", 0.8333, 0.6667, 0.1118], ["Ga", 0.8333, 0.1667, 0.1118], ["N", 0.1667, 0.6667, 0.1256], ["N", 0.3333, 1.0, 0.1256], ["N", 0.1667, 0.1667, 0.1256], ["N", 0.3333, 0.5, 0.1256], ["N", 0.5, 0.8333, 0.1256], ["N", 0.5, 0.3333, 0.1256], ["N", 0.6667, 0.6667, 0.1256], ["N", 0.8333, 1.0, 0.1256], ["N", 0.6667, 0.1667, 0.1256], ["N", 0.8333, 0.5, 0.1256], ["N", 0.0, 0.8333, 0.1256], ["N", 1.0, 0.3333, 0.1256], ["Ga", 0.1667, 0.6667, 0.1677], ["Ga", 0.3333, 1.0, 0.1677], ["Ga", 0.1667, 0.1667, 0.1677], ["Ga", 0.3333, 0.5, 0.1677], ["Ga", 0.5, 0.8333, 0.1677], ["Ga", 0.5, 0.3333, 0.1677], ["Ga", 0.6667, 0.6667, 0.1677], ["Ga", 0.8333, 1.0, 0.1677], ["Ga", 0.6667, 0.1667, 0.1677], ["Ga", 0.8333, 0.5, 0.1677], ["Ga", 0.0, 0.8333, 0.1677], ["Ga", 1.0, 0.3333, 0.1677], ["N", 0.0, 0.5, 0.1815], ["N", 0.1667, 0.8333, 0.1815], ["N", 0.0, 0.0, 0.1815], ["N", 0.1667, 0.3333, 0.1815], ["N", 0.3333, 0.6667, 0.1815], ["N", 0.3333, 0.1667, 0.1815], ["N", 0.5, 0.5, 0.1815], ["N", 0.6667, 0.8333, 0.1815], ["N", 0.5, 0.0, 0.1815], ["N", 0.6667, 0.3333, 0.1815], ["N", 0.8333, 0.6667, 0.1815], ["N", 0.8333, 0.1667, 0.1815], ["Ga", 0.0, 0.5, 0.2236], ["Ga", 0.1667, 0.8333, 0.2236], ["Ga", 0.0, 0.0, 0.2236], ["Ga", 0.1667, 0.3333, 0.2236], ["Ga", 0.3333, 0.6667, 0.2236], ["Ga", 0.3333, 0.1667, 0.2236], ["Ga", 0.5, 0.5, 0.2236], ["Ga", 0.6667, 0.8333, 0.2236], ["Ga", 0.5, 0.0, 0.2236], ["Ga", 0.6667, 0.3333, 0.2236], ["Ga", 0.8333, 0.6667, 0.2236], ["Ga", 0.8333, 0.1667, 0.2236], ["N", 0.1667, 0.6667, 0.2374], ["N", 0.3333, 1.0, 0.2374], ["N", 0.1667, 0.1667, 0.2374], ["N", 0.3333, 0.5, 0.2374], ["N", 0.5, 0.8333, 0.2374], ["N", 0.5, 0.3333, 0.2374], ["N", 0.6667, 0.6667, 0.2374], ["N", 0.8333, 1.0, 0.2374], ["N", 0.6667, 0.1667, 0.2374], ["N", 0.8333, 0.5, 0.2374], ["N", 0.0, 0.8333, 0.2374], ["N", 1.0, 0.3333, 0.2374], ["H", 0.3333, 1.0, 0.2594], ["H", 0.1667, 0.1667, 0.2594], ["H", 0.3333, 0.5, 0.2594], ["H", 0.5, 0.8333, 0.2594], ["H", 0.6667, 0.6667, 0.2594], ["H", 0.6667, 0.1667, 0.2594], ["H", 0.8333, 0.5, 0.2594], ["H", 0.0, 0.8333, 0.2594], ["H", 1.0, 0.3333, 0.2594], ["Ti", 0.3267, 0.2764, 0.8876], ["Al", 0.1546, 0.1404, 0.6561], ["O", 0.3426, 0.0814, 0.8344], ["Ti", 0.6367, 0.8575, 0.6802], ["O", 0.7809, 0.3018, 0.7881], ["O", 0.4965, 0.9125, 0.6872], ["Al", 0.0602, 0.8251, 0.6561], ["Al", 0.1252, 0.2022, 0.7748], ["O", 0.5133, 0.9339, 0.8379], ["O", 0.5463, 0.644, 0.9165], ["O", 0.3087, 0.5913, 0.7417], ["O", 0.6612, 0.1745, 0.6925], ["O", 0.141, 0.1461, 0.6938], ["Ti", 0.6497, 0.2885, 0.8804], ["Al", 0.675, 0.7109, 0.852], ["O", 0.6529, 0.8527, 0.8568], ["Al", 0.7906, 0.398, 0.819], ["Ti", 0.1365, 0.6302, 0.9358], ["O", 0.6607, 0.3325, 0.9662], ["O", 0.475, 0.7962, 0.785], ["O", 0.3908, 0.4171, 0.7034], ["Al", 0.3119, 0.2119, 0.8224], ["Al", 0.9658, 0.0988, 0.7119], ["O", 0.2764, 0.3695, 0.7687], ["O", 0.3436, 0.6915, 0.9573], ["O", 0.7565, 0.0281, 0.7994], ["O", 0.0326, 0.164, 0.924], ["O", 0.9519, 0.0208, 0.8718], ["O", 0.5044, 0.3178, 0.8843], ["O", 0.7225, 0.2756, 0.9178], ["O", 0.1474, 0.7756, 0.7418], ["O", 0.3054, 0.1286, 0.9607], ["O", 0.4792, 0.6672, 0.6923], ["O", 0.2153, 0.8763, 0.6374], ["Al", 0.1718, 0.6005, 0.6628], ["O", 0.8536, 0.4314, 0.7216], ["Al", 0.6654, 0.1614, 0.6551], ["O", 0.2607, 0.8718, 0.7942], ["O", 0.9973, 0.1176, 0.7483], ["O", 0.8306, 0.4618, 0.8761], ["Al", 0.5093, 0.8219, 0.9405], ["O", 0.167, 0.1045, 0.8006], ["Al", 0.0131, 0.323, 0.6626], ["O", 0.8364, 0.2101, 0.643], ["Ti", 0.013, 0.4602, 0.8734], ["O", 0.8485, 0.1966, 0.9586], ["O", 0.5237, 0.5458, 0.774], ["Ti", 0.0291, 0.3126, 0.939], ["Al", 0.3165, 0.233, 0.7105], ["O", 0.149, 0.3324, 0.9657], ["O", 0.9907, 0.8233, 0.692], ["O", 0.7457, 0.5292, 0.8105], ["O", 0.6633, 0.9147, 0.6426], ["O", 0.6456, 0.8023, 0.9586], ["Al", 0.1827, 0.1354, 0.9381], ["O", 0.7899, 0.6781, 0.8675], ["O", 0.0943, 0.8797, 0.851], ["Al", 0.0849, 0.4508, 0.8072], ["Al", 0.6969, 0.1212, 0.9353], ["Al", 0.5088, 0.0929, 0.8342], ["O", 0.3505, 0.4638, 0.8873], ["O", 0.4593, 0.3342, 0.8036], ["Al", 0.5763, 0.5183, 0.8098], ["O", 0.5052, 0.514, 0.9613], ["O", 0.9759, 0.8114, 0.9088], ["Al", 0.9087, 0.1114, 0.8944], ["Al", 0.428, 0.3439, 0.7658], ["O", 0.9521, 0.4208, 0.8336], ["Al", 0.3597, 0.8867, 0.6607], ["Al", 0.8513, 0.1866, 0.7799], ["Al", 0.14, 0.8143, 0.708], ["O", 0.7542, 0.5515, 0.9235], ["O", 0.5085, 0.4591, 0.6486], ["O", 0.0733, 0.5685, 0.7854], ["Al", 0.4765, 0.0544, 0.7063], ["O", 0.4608, 0.8344, 0.9058], ["Al", 0.8352, 0.7021, 0.7942], ["O", 0.5582, 0.9947, 0.9575], ["Al", 0.869, 0.631, 0.8929], ["Al", 0.6625, 0.6444, 0.9439], ["Al", 0.7785, 0.4233, 0.9407], ["Al", 0.3201, 0.4859, 0.8495], ["Al", 0.166, 0.9369, 0.8173], ["O", 0.0256, 0.2788, 0.7921], ["O", 0.4981, 0.0322, 0.6404], ["O", 0.689, 0.7209, 0.6666], ["O", 0.313, 0.316, 0.9268], ["Ti", 0.3685, 0.5744, 0.776], ["O", 0.0351, 0.9887, 0.9591], ["O", 0.639, 0.3023, 0.6423], ["O", 0.9694, 0.4843, 0.9554], ["O", 0.3269, 0.7155, 0.6441], ["O", 0.7315, 0.0359, 0.9059], ["Ti", 0.7444, 0.4939, 0.735], ["O", 0.5617, 0.0979, 0.8764], ["O", 0.1844, 0.5221, 0.8609], ["Al", 0.4862, 0.2904, 0.6577], ["O", 0.0134, 0.8014, 0.7961], ["O", 0.1174, 0.7045, 0.6782], ["Ti", 0.3738, 0.507, 0.9266], ["O", 0.4822, 0.0372, 0.7439], ["O", 0.5284, 0.0874, 0.7951], ["O", 0.3204, 0.1856, 0.6409], ["O", 0.8297, 0.713, 0.964], ["O", 0.9457, 0.2426, 0.6969], ["O", 0.8186, 0.6423, 0.7575], ["O", 0.2707, 0.298, 0.8488], ["O", 0.5939, 0.3398, 0.7529], ["Al", 0.812, 0.2585, 0.7147], ["O", 0.0379, 0.9748, 0.642], ["Ti", 0.6201, 0.8802, 0.8151], ["Al", 0.6225, 0.1954, 0.7657], ["O", 0.7587, 0.1656, 0.7467], ["O", 0.6959, 0.5496, 0.6995], ["Al", 0.4199, 0.9281, 0.7768], ["O", 0.6483, 0.2737, 0.839], ["O", 0.1103, 0.2625, 0.6419], ["O", 0.18, 0.4752, 0.6837], ["O", 0.2706, 0.5153, 0.8119], ["O", 0.0469, 0.618, 0.9029], ["O", 0.181, 0.4959, 0.9243], ["Al", 0.5465, 0.5571, 0.6822], ["Al", 0.3221, 0.5339, 0.7079], ["Al", 0.1093, 0.733, 0.7771], ["O", 0.7116, 0.7417, 0.8116], ["O", 0.2006, 0.0875, 0.9003], ["O", 0.1193, 0.7761, 0.9581], ["O", 0.5068, 0.5646, 0.8399], ["O", 0.8001, 0.9611, 0.6995], ["O", 0.959, 0.2965, 0.8923], ["Al", 0.8223, 0.6972, 0.679], ["O", 0.2971, 0.9507, 0.6918], ["O", 0.8946, 0.6822, 0.6445], ["Al", 0.9909, 0.8227, 0.9461], ["Al", 0.0517, 0.9445, 0.8802], ["Al", 0.5735, 0.9365, 0.8784], ["O", 0.3145, 0.1929, 0.7458], ["O", 0.4495, 0.2155, 0.6921], ["O", 0.0377, 0.4743, 0.6413]]}, "structure_after_r2scan": {"lattice_angstrom": [[9.567, 5.524, 0.0], [-9.567, 5.524, 0.0], [0.0, 0.0, 46.454]], "sites_fractional": [["Ga", 0.001, 0.4972, 0.6032], ["Ga", 0.1744, 0.8389, 0.5997], ["Ga", 0.0017, 0.9952, 0.6034], ["Ga", 0.1612, 0.3279, 0.6038], ["Ga", 0.3342, 0.675, 0.6054], ["Ga", 0.3308, 0.1659, 0.6017], ["Ga", 0.502, 0.4997, 0.6082], ["Ga", 0.6675, 0.8442, 0.6079], ["Ga", 0.5007, 0.0038, 0.6018], ["Ga", 0.6655, 0.3325, 0.6031], ["Ga", 0.838, 0.6686, 0.6061], ["Ga", 0.8366, 0.1697, 0.6046], ["N", 0.1662, 0.6657, 0.5895], ["N", 0.3383, 0.0069, 0.5873], ["N", 0.1645, 0.1651, 0.589], ["N", 0.3338, 0.5017, 0.5942], ["N", 0.5001, 0.8349, 0.5901], ["N", 0.5001, 0.337, 0.5903], ["N", 0.6679, 0.6713, 0.5944], ["N", 0.8373, 0.0023, 0.5915], ["N", 0.6704, 0.1686, 0.5895], ["N", 0.8336, 0.5003, 0.5914], ["N", 0.0004, 0.8304, 0.5891], ["N", 0.0006, 0.3326, 0.589], ["Ga", 0.1668, 0.6658, 0.5477], ["Ga", 0.3346, 0.0015, 0.5465], ["Ga", 0.1659, 0.1662, 0.5476], ["Ga", 0.3338, 0.5004, 0.5496], ["Ga", 0.5002, 0.8332, 0.5484], ["Ga", 0.5001, 0.3344, 0.5483], ["Ga", 0.6667, 0.6677, 0.55], ["Ga", 0.8336, 0.0003, 0.5489], ["Ga", 0.6676, 0.167, 0.5478], ["Ga", 0.8337, 0.5005, 0.5486], ["Ga", 0.9993, 0.8328, 0.5476], ["Ga", 0.9997, 0.3327, 0.5477], ["N", 0.0, 0.5, 0.5343], ["N", 0.1667, 0.8333, 0.5343], ["N", 0.0, 0.0, 0.5343], ["N", 0.1667, 0.3333, 0.5343], ["N", 0.3333, 0.6667, 0.5343], ["N", 0.3333, 0.1667, 0.5343], ["N", 0.5, 0.5, 0.5343], ["N", 0.6667, 0.8333, 0.5343], ["N", 0.5, 0.0, 0.5343], ["N", 0.6667, 0.3333, 0.5343], ["N", 0.8333, 0.6667, 0.5343], ["N", 0.8333, 0.1667, 0.5343], ["Ga", 0.0, 0.5, 0.4922], ["Ga", 0.1667, 0.8333, 0.4922], ["Ga", 0.0, 0.0, 0.4922], ["Ga", 0.1667, 0.3333, 0.4922], ["Ga", 0.3333, 0.6667, 0.4922], ["Ga", 0.3333, 0.1667, 0.4922], ["Ga", 0.5, 0.5, 0.4922], ["Ga", 0.6667, 0.8333, 0.4922], ["Ga", 0.5, 0.0, 0.4922], ["Ga", 0.6667, 0.3333, 0.4922], ["Ga", 0.8333, 0.6667, 0.4922], ["Ga", 0.8333, 0.1667, 0.4922], ["N", 0.1667, 0.6667, 0.4784], ["N", 0.3333, 1.0, 0.4784], ["N", 0.1667, 0.1667, 0.4784], ["N", 0.3333, 0.5, 0.4784], ["N", 0.5, 0.8333, 0.4784], ["N", 0.5, 0.3333, 0.4784], ["N", 0.6667, 0.6667, 0.4784], ["N", 0.8333, 1.0, 0.4784], ["N", 0.6667, 0.1667, 0.4784], ["N", 0.8333, 0.5, 0.4784], ["N", 0.0, 0.8333, 0.4784], ["N", 1.0, 0.3333, 0.4784], ["Ga", 0.1667, 0.6667, 0.4363], ["Ga", 0.3333, 1.0, 0.4363], ["Ga", 0.1667, 0.1667, 0.4363], ["Ga", 0.3333, 0.5, 0.4363], ["Ga", 0.5, 0.8333, 0.4363], ["Ga", 0.5, 0.3333, 0.4363], ["Ga", 0.6667, 0.6667, 0.4363], ["Ga", 0.8333, 1.0, 0.4363], ["Ga", 0.6667, 0.1667, 0.4363], ["Ga", 0.8333, 0.5, 0.4363], ["Ga", 0.0, 0.8333, 0.4363], ["Ga", 1.0, 0.3333, 0.4363], ["N", 0.0, 0.5, 0.4225], ["N", 0.1667, 0.8333, 0.4225], ["N", 0.0, 0.0, 0.4225], ["N", 0.1667, 0.3333, 0.4225], ["N", 0.3333, 0.6667, 0.4225], ["N", 0.3333, 0.1667, 0.4225], ["N", 0.5, 0.5, 0.4225], ["N", 0.6667, 0.8333, 0.4225], ["N", 0.5, 0.0, 0.4225], ["N", 0.6667, 0.3333, 0.4225], ["N", 0.8333, 0.6667, 0.4225], ["N", 0.8333, 0.1667, 0.4225], ["Ga", 0.0, 0.5, 0.3804], ["Ga", 0.1667, 0.8333, 0.3804], ["Ga", 0.0, 0.0, 0.3804], ["Ga", 0.1667, 0.3333, 0.3804], ["Ga", 0.3333, 0.6667, 0.3804], ["Ga", 0.3333, 0.1667, 0.3804], ["Ga", 0.5, 0.5, 0.3804], ["Ga", 0.6667, 0.8333, 0.3804], ["Ga", 0.5, 0.0, 0.3804], ["Ga", 0.6667, 0.3333, 0.3804], ["Ga", 0.8333, 0.6667, 0.3804], ["Ga", 0.8333, 0.1667, 0.3804], ["N", 0.1667, 0.6667, 0.3666], ["N", 0.3333, 1.0, 0.3666], ["N", 0.1667, 0.1667, 0.3666], ["N", 0.3333, 0.5, 0.3666], ["N", 0.5, 0.8333, 0.3666], ["N", 0.5, 0.3333, 0.3666], ["N", 0.6667, 0.6667, 0.3666], ["N", 0.8333, 1.0, 0.3666], ["N", 0.6667, 0.1667, 0.3666], ["N", 0.8333, 0.5, 0.3666], ["N", 0.0, 0.8333, 0.3666], ["N", 1.0, 0.3333, 0.3666], ["H", 0.3333, 1.0, 0.3446], ["H", 0.1667, 0.1667, 0.3446], ["H", 0.3333, 0.5, 0.3446], ["H", 0.5, 0.8333, 0.3446], ["H", 0.6667, 0.6667, 0.3446], ["H", 0.6667, 0.1667, 0.3446], ["H", 0.8333, 0.5, 0.3446], ["H", 0.0, 0.8333, 0.3446], ["H", 1.0, 0.3333, 0.3446], ["Ga", 0.9936, 0.4975, 0.9998], ["Ga", 0.1659, 0.8299, 0.9983], ["Ga", 0.0042, 0.0006, 0.9993], ["Ga", 0.1657, 0.3346, 0.0043], ["Ga", 0.3369, 0.6655, 0.9976], ["Ga", 0.3318, 0.1638, 0.9982], ["Ga", 0.4976, 0.4936, 0.9998], ["Ga", 0.6666, 0.8298, 0.9987], ["Ga", 0.505, 0.9981, 0.9969], ["Ga", 0.6629, 0.3359, 0.0032], ["Ga", 0.8303, 0.667, 0.0021], ["Ga", 0.8324, 0.1682, 0.9995], ["N", 0.1666, 0.6622, 0.0114], ["N", 0.3355, 0.9943, 0.0116], ["N", 0.1651, 0.1663, 0.0144], ["N", 0.3345, 0.5024, 0.0141], ["N", 0.5002, 0.8319, 0.0128], ["N", 0.4914, 0.3279, 0.0153], ["N", 0.6629, 0.6637, 0.0147], ["N", 0.8346, 0.0004, 0.0119], ["N", 0.6651, 0.1659, 0.0131], ["N", 0.8377, 0.5047, 0.0154], ["N", 0.0039, 0.8345, 0.014], ["N", 0.9944, 0.3339, 0.0146], ["Ga", 0.167, 0.6661, 0.0548], ["Ga", 0.3342, 0.9993, 0.0544], ["Ga", 0.1669, 0.1658, 0.0559], ["Ga", 0.3349, 0.5018, 0.0559], ["Ga", 0.4999, 0.8333, 0.0549], ["Ga", 0.4976, 0.3327, 0.0562], ["Ga", 0.6656, 0.6662, 0.056], ["Ga", 0.8337, 0.9998, 0.0549], ["Ga", 0.6658, 0.1656, 0.0555], ["Ga", 0.8347, 0.5013, 0.0567], ["Ga", 0.0012, 0.8339, 0.0557], ["Ga", 0.9983, 0.3335, 0.0563], ["N", 0.0, 0.5, 0.0697], ["N", 0.1667, 0.8333, 0.0697], ["N", 0.0, 0.0, 0.0697], ["N", 0.1667, 0.3333, 0.0697], ["N", 0.3333, 0.6667, 0.0697], ["N", 0.3333, 0.1667, 0.0697], ["N", 0.5, 0.5, 0.0697], ["N", 0.6667, 0.8333, 0.0697], ["N", 0.5, 0.0, 0.0697], ["N", 0.6667, 0.3333, 0.0697], ["N", 0.8333, 0.6667, 0.0697], ["N", 0.8333, 0.1667, 0.0697], ["Ga", 0.0, 0.5, 0.1118], ["Ga", 0.1667, 0.8333, 0.1118], ["Ga", 0.0, 0.0, 0.1118], ["Ga", 0.1667, 0.3333, 0.1118], ["Ga", 0.3333, 0.6667, 0.1118], ["Ga", 0.3333, 0.1667, 0.1118], ["Ga", 0.5, 0.5, 0.1118], ["Ga", 0.6667, 0.8333, 0.1118], ["Ga", 0.5, 0.0, 0.1118], ["Ga", 0.6667, 0.3333, 0.1118], ["Ga", 0.8333, 0.6667, 0.1118], ["Ga", 0.8333, 0.1667, 0.1118], ["N", 0.1667, 0.6667, 0.1256], ["N", 0.3333, 1.0, 0.1256], ["N", 0.1667, 0.1667, 0.1256], ["N", 0.3333, 0.5, 0.1256], ["N", 0.5, 0.8333, 0.1256], ["N", 0.5, 0.3333, 0.1256], ["N", 0.6667, 0.6667, 0.1256], ["N", 0.8333, 1.0, 0.1256], ["N", 0.6667, 0.1667, 0.1256], ["N", 0.8333, 0.5, 0.1256], ["N", 0.0, 0.8333, 0.1256], ["N", 1.0, 0.3333, 0.1256], ["Ga", 0.1667, 0.6667, 0.1677], ["Ga", 0.3333, 1.0, 0.1677], ["Ga", 0.1667, 0.1667, 0.1677], ["Ga", 0.3333, 0.5, 0.1677], ["Ga", 0.5, 0.8333, 0.1677], ["Ga", 0.5, 0.3333, 0.1677], ["Ga", 0.6667, 0.6667, 0.1677], ["Ga", 0.8333, 1.0, 0.1677], ["Ga", 0.6667, 0.1667, 0.1677], ["Ga", 0.8333, 0.5, 0.1677], ["Ga", 0.0, 0.8333, 0.1677], ["Ga", 1.0, 0.3333, 0.1677], ["N", 0.0, 0.5, 0.1815], ["N", 0.1667, 0.8333, 0.1815], ["N", 0.0, 0.0, 0.1815], ["N", 0.1667, 0.3333, 0.1815], ["N", 0.3333, 0.6667, 0.1815], ["N", 0.3333, 0.1667, 0.1815], ["N", 0.5, 0.5, 0.1815], ["N", 0.6667, 0.8333, 0.1815], ["N", 0.5, 0.0, 0.1815], ["N", 0.6667, 0.3333, 0.1815], ["N", 0.8333, 0.6667, 0.1815], ["N", 0.8333, 0.1667, 0.1815], ["Ga", 0.0, 0.5, 0.2236], ["Ga", 0.1667, 0.8333, 0.2236], ["Ga", 0.0, 0.0, 0.2236], ["Ga", 0.1667, 0.3333, 0.2236], ["Ga", 0.3333, 0.6667, 0.2236], ["Ga", 0.3333, 0.1667, 0.2236], ["Ga", 0.5, 0.5, 0.2236], ["Ga", 0.6667, 0.8333, 0.2236], ["Ga", 0.5, 0.0, 0.2236], ["Ga", 0.6667, 0.3333, 0.2236], ["Ga", 0.8333, 0.6667, 0.2236], ["Ga", 0.8333, 0.1667, 0.2236], ["N", 0.1667, 0.6667, 0.2374], ["N", 0.3333, 1.0, 0.2374], ["N", 0.1667, 0.1667, 0.2374], ["N", 0.3333, 0.5, 0.2374], ["N", 0.5, 0.8333, 0.2374], ["N", 0.5, 0.3333, 0.2374], ["N", 0.6667, 0.6667, 0.2374], ["N", 0.8333, 1.0, 0.2374], ["N", 0.6667, 0.1667, 0.2374], ["N", 0.8333, 0.5, 0.2374], ["N", 0.0, 0.8333, 0.2374], ["N", 1.0, 0.3333, 0.2374], ["H", 0.3333, 1.0, 0.2594], ["H", 0.1667, 0.1667, 0.2594], ["H", 0.3333, 0.5, 0.2594], ["H", 0.5, 0.8333, 0.2594], ["H", 0.6667, 0.6667, 0.2594], ["H", 0.6667, 0.1667, 0.2594], ["H", 0.8333, 0.5, 0.2594], ["H", 0.0, 0.8333, 0.2594], ["H", 1.0, 0.3333, 0.2594], ["Ti", 0.3217, 0.2869, 0.8889], ["Al", 0.1498, 0.1433, 0.6571], ["O", 0.3407, 0.0897, 0.8346], ["Ti", 0.6349, 0.8631, 0.6806], ["O", 0.7774, 0.3158, 0.7891], ["O", 0.4976, 0.9207, 0.6874], ["Al", 0.058, 0.8279, 0.657], ["Al", 0.1173, 0.2175, 0.7777], ["O", 0.511, 0.9448, 0.8383], ["O", 0.5368, 0.6651, 0.9188], ["O", 0.3025, 0.601, 0.7411], ["O", 0.6585, 0.1819, 0.6934], ["O", 0.1356, 0.1507, 0.6948], ["Ti", 0.6402, 0.2907, 0.8824], ["Al", 0.6773, 0.7221, 0.8508], ["O", 0.646, 0.8572, 0.8571], ["Al", 0.7799, 0.408, 0.8195], ["Ti", 0.1369, 0.6406, 0.9341], ["O", 0.6696, 0.4022, 0.9686], ["O", 0.4757, 0.8105, 0.7852], ["O", 0.3871, 0.4217, 0.7034], ["Al", 0.3102, 0.2194, 0.8228], ["Al", 0.961, 0.1081, 0.7136], ["O", 0.2702, 0.3759, 0.7677], ["O", 0.3419, 0.6832, 0.9562], ["O", 0.7568, 0.0456, 0.8009], ["O", 0.0245, 0.1709, 0.9256], ["O", 0.947, 0.0287, 0.8729], ["O", 0.4981, 0.3231, 0.8875], ["O", 0.6992, 0.2743, 0.9219], ["O", 0.1326, 0.7693, 0.7428], ["O", 0.3074, 0.1426, 0.9607], ["O", 0.4761, 0.6727, 0.6925], ["O", 0.212, 0.8787, 0.638], ["Al", 0.1687, 0.6034, 0.6631], ["O", 0.8509, 0.4421, 0.7215], ["Al", 0.6618, 0.1638, 0.656], ["O", 0.2605, 0.8868, 0.7939], ["O", 0.9932, 0.137, 0.75], ["O", 0.8247, 0.4639, 0.8814], ["Al", 0.5119, 0.8154, 0.9381], ["O", 0.1625, 0.1154, 0.8014], ["Al", 0.0097, 0.3267, 0.6632], ["O", 0.8329, 0.2138, 0.6435], ["Ti", 0.0009, 0.4622, 0.8748], ["O", 0.8404, 0.2031, 0.9593], ["O", 0.5183, 0.5535, 0.7736], ["Ti", 0.021, 0.3226, 0.9392], ["Al", 0.313, 0.2378, 0.7112], ["O", 0.1468, 0.3587, 0.9659], ["O", 0.9863, 0.8245, 0.6925], ["O", 0.7393, 0.5399, 0.8102], ["O", 0.661, 0.9203, 0.6427], ["O", 0.6515, 0.811, 0.9594], ["Al", 0.1792, 0.1419, 0.9386], ["O", 0.7951, 0.6901, 0.8655], ["O", 0.0946, 0.8937, 0.8513], ["Al", 0.0956, 0.4684, 0.8151], ["Al", 0.6875, 0.1199, 0.9359], ["Al", 0.5069, 0.104, 0.8344], ["O", 0.3475, 0.4764, 0.8882], ["O", 0.4536, 0.3417, 0.8033], ["Al", 0.5694, 0.5245, 0.8095], ["O", 0.4971, 0.5229, 0.9611], ["O", 0.974, 0.8205, 0.9088], ["Al", 0.9004, 0.1146, 0.8957], ["Al", 0.4222, 0.3508, 0.7657], ["O", 0.936, 0.4351, 0.8361], ["Al", 0.357, 0.89, 0.6615], ["Al", 0.8541, 0.2064, 0.7818], ["Al", 0.1345, 0.8142, 0.7092], ["O", 0.7446, 0.5659, 0.9221], ["O", 0.5044, 0.4622, 0.6486], ["O", 0.0939, 0.5856, 0.7909], ["Al", 0.4732, 0.0612, 0.7071], ["O", 0.4487, 0.8403, 0.9055], ["Al", 0.8313, 0.7122, 0.794], ["O", 0.5513, 0.9901, 0.9575], ["Al", 0.8641, 0.6432, 0.8926], ["Al", 0.6589, 0.652, 0.9442], ["Al", 0.7721, 0.4381, 0.9397], ["Al", 0.3242, 0.4913, 0.8497], ["Al", 0.1629, 0.9464, 0.8173], ["O", 0.0256, 0.295, 0.7965], ["O", 0.4942, 0.0357, 0.6408], ["O", 0.6855, 0.7259, 0.6659], ["O", 0.3012, 0.3255, 0.9278], ["Ti", 0.3636, 0.5821, 0.7754], ["O", 0.036, 0.9949, 0.9596], ["O", 0.6345, 0.3043, 0.6428], ["O", 0.9654, 0.4921, 0.9535], ["O", 0.3238, 0.7187, 0.6443], ["O", 0.7228, 0.0358, 0.907], ["Ti", 0.7407, 0.5038, 0.7352], ["O", 0.5579, 0.1043, 0.8774], ["O", 0.1613, 0.4962, 0.855], ["Al", 0.4823, 0.2939, 0.6582], ["O", 0.0099, 0.8053, 0.7968], ["O", 0.1158, 0.7076, 0.6789], ["Ti", 0.3633, 0.5171, 0.9281], ["O", 0.4828, 0.0467, 0.7444], ["O", 0.5286, 0.0998, 0.7956], ["O", 0.3158, 0.189, 0.6414], ["O", 0.8304, 0.7188, 0.9641], ["O", 0.9405, 0.2486, 0.6974], ["O", 0.8123, 0.6532, 0.7573], ["O", 0.2732, 0.3055, 0.8498], ["O", 0.5931, 0.3508, 0.7533], ["Al", 0.8096, 0.2692, 0.7155], ["O", 0.0352, 0.9778, 0.6427], ["Ti", 0.6187, 0.893, 0.815], ["Al", 0.6218, 0.2071, 0.7662], ["O", 0.7609, 0.1811, 0.748], ["O", 0.6902, 0.5557, 0.6994], ["Al", 0.4208, 0.9407, 0.7773], ["O", 0.6403, 0.2866, 0.8406], ["O", 0.1058, 0.2645, 0.6423], ["O", 0.1765, 0.4772, 0.6837], ["O", 0.2881, 0.5263, 0.812], ["O", 0.0521, 0.6329, 0.901], ["O", 0.1687, 0.4991, 0.9214], ["Al", 0.5425, 0.5625, 0.6821], ["Al", 0.3181, 0.5383, 0.7083], ["Al", 0.1106, 0.7387, 0.779], ["O", 0.7102, 0.7566, 0.8111], ["O", 0.1959, 0.0975, 0.9011], ["O", 0.1193, 0.7816, 0.9578], ["O", 0.5116, 0.5694, 0.8412], ["O", 0.7978, 0.9665, 0.7002], ["O", 0.9413, 0.2974, 0.8936], ["Al", 0.818, 0.7019, 0.679], ["O", 0.2932, 0.9509, 0.693], ["O", 0.8922, 0.6863, 0.6448], ["Al", 0.99, 0.8291, 0.9461], ["Al", 0.0493, 0.9549, 0.8802], ["Al", 0.5641, 0.9394, 0.8781], ["O", 0.3181, 0.1983, 0.7459], ["O", 0.4436, 0.2173, 0.6922], ["O", 0.0344, 0.4779, 0.6416]]}, "definitions": "The barrier for holes is the channel's valence edge less the insulator's, and that for electrons is the insulator's conduction edge less the channel's. By our own rule, the glass's valence edge passes over one filled level for every 20 anions, which in oxides usually puts it 0.2 to 0.7 eV under the highest, and with nitrogen can put it further. Its conduction edge passes over up to as many empty levels that are spread over fewer than ten atoms.", "run_times": ["r²SCAN and HSE06 on the channel's crystal (4 atoms): 11 s on 16 vCPUs (Intel Xeon).", "melt, quench and vibrations of the glass with PET-MAD, 6 runs (117 atoms): 1,139 to 1,204 s each on 4 vCPUs (Intel Xeon).", "r²SCAN relaxation of the glass in the DFT code, 6 runs (117 atoms): 172 to 680 s each on 16 vCPUs (AMD EPYC, Intel Xeon).", "levels of the glass in the DFT code, once with HSE06 and twice with dielectric-dependent PBE0, 6 runs (117 atoms): 210 to 465 s each on 16 vCPUs (AMD EPYC).", "melt and quench of the insulator on the channel with PET-MAD, 10 runs (307 atoms): 902 to 2,682 s each on 16 vCPUs (AMD EPYC, Intel Xeon).", "r²SCAN relaxation of the stack in the DFT code, 10 runs (397 atoms): 417 to 800 s each on 16 vCPUs (AMD EPYC, Intel Xeon)."]}